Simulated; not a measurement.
{"formula": "Mg2In", "space_group": "P-62m", "property": "phonon-limited electrical resistivity", "method": {"name": "Harmonic phonons and their coupling to the electrons by linear response in r²SCAN, without spin–orbit coupling, and then the Boltzmann equation, whose result our own script scales to the converged plasma energy", "program": "dft", "known_error": "In our tests it gave 0.35 to 1.6 times the measured resistivities of 37 compounds, and typically 0.85 times."}, "notes": ["The mesh of phonons stands for a supercell 14 Å wide. The electrons' smearing of 0.4 eV, with which the phonons were calculated, can hide a weak charge-density wave. For the sums over the Fermi surface, the phonons and their coupling were interpolated onto a much denser mesh.", "The resistivity that is given without an axis is the inverse of the conductivity's mean over directions, the mean free path is a mean too, and the plasma energy a root mean square.", "In our tests on 20 superconductors, λ in r²SCAN was typically 1.5 times the value inferred from experiment."], "structure": {"cell": {"a": 8.31, "c": 3.406}, "sites": [["Mg", "3f", 0.3693, 0, 0], ["Mg", "3g", 0.7076, 0, 0.5], ["In", "1a", 0, 0, 0], ["In", "2d", "1/3", "2/3", 0.5]], "relaxed_in": "r²SCAN", "starting_structure": "a calculated one from the Materials Project"}, "values": {"resistivity_300K_microohm_cm": 13, "resistivity_by_axis_300K_microohm_cm": {"a": 16, "c": 9.8}, "resistivity_rise_300K_percent_per_K": 0.35, "resistivity_77K_microohm_cm": 2.6, "resistivity_of_8nm_wire_along_best_of_three_axes_300K_microohm_cm": null, "current_weighted_mean_free_path_300K_nm": 12, "drude_lifetime_300K_fs": 9.7, "electronic_thermal_conductivity_by_wiedemann_franz_300K_W_per_m_K": 56, "plasma_energy_eV": 6.2, "plasma_energy_by_axis_eV": {"a": 5.5, "c": 7.4}, "root_mean_square_fermi_speed_1e6_m_per_s": 0.99, "states_of_both_spins_at_fermi_level_per_eV_per_atom": 0.33, "electron_phonon_coupling_lambda": 0.41, "transport_electron_phonon_coupling": 0.42, "phonon_energy_below_which_half_of_the_transport_coupling_lies_meV": 8.6, "phonon_energy_below_which_half_of_the_resistivity_at_77K_lies_meV": 7.5}, "ground_state": {"method": "r²SCAN", "program": "dft", "energy_above_hull_meV_per_atom": 0, "magnetic_order": "none"}, "notes_on_the_results": {"notes": ["In μΩ cm, the resistivity is 1207 times the transport coupling, λ_tr, over the square of the plasma energy in eV, times 0.97 for how fully 300 K excites the phonons, and times 1.01 for the rest: the current favours the states that scatter least, and the bands change within kT of the Fermi level. The rise with temperature and the value at 77 K are by Ziman's formula, which at 77 K lay 10 to 80% above the full Boltzmann equation in our tests.", "A square wire 8 nm wide along c, the best of three directions at right angles, would have 16.3 μΩ cm, if its walls scatter every electron diffusely. That isn't converged, so it isn't among the values.", "The mean free path isn't scaled to the converged plasma energy, and its convergence with the mesh for the Fermi surface wasn't checked. With an eighth of the points on the mesh for the Fermi surface, the resistivity comes out 2% lower, and changes by up to 6% along single directions, and the wire's differs by 26%. That is usually mostly the coarser mesh's own error, and no error bar. The full mesh's density of states is within 3% of the converged one. The phonons' own mesh wasn't refined."]}, "run_times": {"this_property": ["r²SCAN single point, 2 runs (9 atoms): 9 s (63 k-points) and 19 s (540 k-points) on 4 vCPUs (AMD EPYC).", "r²SCAN relaxation, 2 runs (9 atoms, 4 steps): 11 s (275 k-points) and 15 s (540 k-points) on 16 vCPUs (AMD EPYC).", "r²SCAN DFPT electron–phonon coupling with its ground state, Boltzmann resistivity and Eliashberg equations (9 atoms, 128 k-points, 16-point q-mesh, 3,456-point fine k- and q-mesh): 34 min on 60 vCPUs (Intel Xeon).", "Together these used 34 vCPU-hours."]}}